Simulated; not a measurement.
{"formula": "LaPd8Pt4", "space_group": "I4/mmm", "property": "orbital make-up of the electronic states", "method": {"name": "r²SCAN, with Löwdin's projections of the states", "program": "our DFT code", "known_error": "In our tests on 61 crystals, our DFT code and VASP agreed within 0.05 eV on a centre and 1 point on a share nine times in ten, but another choice of orbitals often changes a share by 10 to 60% of itself, and typically moves a centre by 0.1 eV, or by 0.3 for an early metal's d and 0.7 for a metal's p."}, "notes": ["Our DFT code projects the states on free atoms' orbitals, made orthogonal by Löwdin's method, and our own script averages over energy, so counts and shares are approximate.", "A shell's centre is the mean energy of the middle 80% of its filled states, over all its element's atoms, and its marks are the means around their 10% and 90% points. Its count includes its share of the bonds, so a formally empty shell has one too.", "Energies are from the Fermi level, and states are counted down to −12 eV, or −17 for La 5d. A shell may have gaps between its marks, so its centre is a mean and needn't be a level. Weight in a distant band can pull a mark far out, and the centre too.", "Densities of states are of both spins, and are converged to about 5%, except beside narrow peaks and in dips. Those at the Fermi level are averaged over about 0.1 eV, so beside a steep edge they take in its tail.", "The rest of the states lies in shells that aren't named, such as most elements' outer s, or in no orbital, as between the atoms. Most metals' empty p shells aren't projected on, so their neighbours' counts and shares take in part of that weight.", "The d shell of La is wide enough to take in part of the neighbours' states, so its weight in the filled states and at the Fermi level can be too high.", "The f shell of La is empty in the free atom, so its count is mixed in from other states, and its weight in the filled states and at the Fermi level depends much on the projection.", "These states are calculated without spin–orbit coupling, which would split Pt 5d."], "values": {"filled_shells": {"La 5d": {"electrons_per_atom": 1.9, "centre_eV": -2.98, "lower_mark_eV": -5.3, "upper_mark_eV": -0.9}, "La 4f": {"electrons_per_atom": 0.2, "centre_eV": -2.02, "lower_mark_eV": -4.4, "upper_mark_eV": -0.6}, "Pd 4d": {"electrons_per_atom": 9.3, "centre_eV": -2.44, "lower_mark_eV": -4.7, "upper_mark_eV": -0.6}, "Pt 5d": {"electrons_per_atom": 8.9, "centre_eV": -3.33, "lower_mark_eV": -5.5, "upper_mark_eV": -0.7}}, "states_at_the_fermi_level_per_eV_per_atom": 1.04, "mean_states_per_eV_per_atom_in_ranges_from_the_fermi_level": {"−1.5 to 0 eV": 1.69, "−0.3 to 0 eV": 1.16, "0 to 0.3 eV": 0.84, "0 to 1.5 eV": 0.44}, "shares_at_the_fermi_level_percent": {"Pd 4d": 55, "Pt 5d": 34, "La 5d": 2, "the rest": 9}, "states_at_the_fermi_level_per_eV_per_atom_of_its_element": {"La 5d": 0.22, "La 4f": 0.02, "Pd 4d": 0.93, "Pt 5d": 1.15}}, "structure": {"cell": {"a": 9.085, "c": 5.285}, "sites": [["La", "2a", 0, 0, 0], ["Pd", "8i", 0.3479, 0, 0], ["Pd", "8j", 0.2787, 0.5, 0], ["Pt", "8f", 0.25, 0.25, 0.25]], "relaxed_in": "r²SCAN", "starting_structure": "a calculated one from the Alexandria database"}, "ground_state": {"method": "r²SCAN", "program": "our DFT code", "energy_above_hull_meV_per_atom": 35, "magnetic_order": "none"}, "notes_on_the_results": {"notes": ["Within 1.5 eV of the Fermi level the density of states, per eV and atom and averaged over about 0.1 eV, is highest (2.31) at −0.80 eV. Within 1.5 eV of the Fermi level it is lowest (0.26) at +1.45 eV."]}, "run_times": {"this_property": ["Our DFT code, r²SCAN single point with density of states (13 atoms, 8×8×8 k-mesh, 15×15×15 k-mesh for the density of states): 2.2 min on 16 vCPUs (Intel Xeon)."]}}